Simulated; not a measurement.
{"formula": "BeS", "space_group": "F-43m", "property": "point defect", "of": {"defect": "interstitial S"}, "method": {"name": "HSE06 supercell at one k-point, with the atoms held where r²SCAN left them after a search in PBEsol, and corrected for its size", "program": "VASP 6.6.1, with our DFT code for the band gap and the permittivities, and pydefect 0.10.1 for the correction", "known_error": "This sort of defect wasn't checked systematically, but donors' levels deeper than 0.1 eV were 0.3 eV from measured ones on average, and anion vacancies' 0.5 eV."}, "notes": ["Each charge's spin was chosen in PBEsol, at a k-point that splits degenerate levels, so a higher one may be the true one. Only the nearest neighbours are listed, so longer bonds may be left out.", "The remaining notes are on the crystal's structure and ground state.", "The gap in r²SCAN is typically 20 to 30% too narrow, by our tests."], "caution": "Some of these results are doubtful; see the notes after them.", "structure": {"cell": {"a": 4.869}, "sites": [["Be", "4a", 0, 0, 0], ["S", "4c", 0.25, 0.25, 0.25]], "relaxed_in": "r²SCAN", "starting_structure": "a measured one from the Crystallography Open Database"}, "values": {"host_band_gap_eV": 4.09, "stable_charges": [2, 1, 0], "transition_levels": [{"charges": "+2/+1", "above_valence_band_eV": 0.39, "below_conduction_band_eV": 3.7}, {"charges": "+1/0", "above_valence_band_eV": 0.78, "below_conduction_band_eV": 3.31}]}, "ground_state": {"method": "r²SCAN", "program": "our DFT code", "energy_above_hull_meV_per_atom": 0, "magnetic_order": "none"}, "notes_on_the_results": {"notes": ["Charges from +2 to −2 were calculated, in a supercell of 54 atoms whose images lie 10.3 Å apart. There, at one mean-value k-point, away from Γ, VASP relaxed 20 defect structures with PBEsol, and then, with r²SCAN, the best at each charge that the defect held. A relaxation stops, often at its first step in the second functional, once it is predicted to gain under 4 meV more in the first or 8 meV in the second, and that gain is counted. One that runs out of steps may have up to 50 meV left. The size correction (after Kumagai and Oba) uses a static permittivity of 7.1.", "VASP then ran HSE06 on three of the defect's structures and on the perfect cell, with the atoms held. Those are the states that were stable in r²SCAN or might become so, and the hybrid hasn't tested any other charge. The valence-band top is the perfect cell's highest level, moved by r²SCAN's step from its k-point to the true top, and the gap of 4.1 eV is HSE06's by our DFT code.", "As the Fermi level rises through the gap, the defect's charge goes from +2 to +1, then 0. (+2/+1) lies 0.39 eV above the valence-band top and 3.70 eV below the conduction-band bottom. (+1/0) lies 0.78 eV above the valence-band top and 3.31 eV below the conduction-band bottom. No negative state was found to be stable in the gap.", "Counting from the valence-band top, the study from r²SCAN's energies, in the same gap, has (+2/+1) at 0.38 eV; (+1/0) at 0.87 eV.", "At a charge of 0, it has 3 Be at 1.92 to 2.27 Å and 1 S at 2.03 Å, and one S atom has moved 1.0 Å away from it. At a charge of +1, with one unpaired electron and 70% of the atoms' spin on two S, it has 1 S at 1.96 Å and 2 Be at 1.97 to 2.38 Å, and one S atom has moved 1.0 Å away from it. At a charge of +2, it has 1 Be at 1.94 Å and 2 S at 2.08 Å, and one Be atom has moved 1.1 Å away from it.", "HSE06 often makes so wide a gap too narrow, by a few tenths of an eV or, in the widest, by over 2 eV, so levels may lie further from one edge or both than is given, and one just inside the true gap may be missed."]}, "run_times": {"this_property": ["Our DFT code, r²SCAN single point (2 atoms, 7×7×7 k-mesh): 1 s on 4 vCPUs (Intel Xeon).", "Our DFT code, HSE06 single point with band energies (2 atoms, 6×6×6 k-mesh, bands at 2 k-points): 3 s on 16 vCPUs (AMD EPYC).", "Our DFT code, r²SCAN single point with band energies (2 atoms, 9×9×9 k-mesh, bands at 4 k-points): 2 s on 4 vCPUs (AMD EPYC).", "Our DFT code, r²SCAN DFPT Γ-point phonons, permittivity and Born charges with their ground state (2 atoms, 7×7×7 k-mesh, 8×8×8 k-mesh for the field's response in a reduced basis): 19 s on 4 vCPUs (AMD EPYC).", "pydefect, finite-size charge corrections, 20 runs: 1 to 3 s each on 4 vCPUs (AMD EPYC), summing to 51 s.", "Its runs, timed or not, include those on the perfect crystal, and the semilocal search for the defect's structures."]}}